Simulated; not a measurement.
{"formula": "Cu2ZnSnSe3S", "space_group": "P1", "property": "point defect", "of": {"defect": "Al on Zn's site"}, "method": {"name": "HSE06 supercell at one k-point, with the atoms held where r²SCAN left them after a search in PBEsol, and corrected for its size", "program": "VASP 6.6.1, with our DFT code for the band gap and the permittivities, and pydefect 0.10.1 for the correction"}, "notes": ["A shallow level's depth isn't the hybrid's own, since the model takes its mass and permittivity from the study in r²SCAN.", "The remaining notes are on the crystal's structure and ground state.", "r²SCAN puts Cu's and Ag's filled d levels too high, so such a compound's gap is typically 0.6 to 1.1 eV too narrow, and can close."], "caution": "Some of these results are doubtful; see the notes after them.", "values": {"host_band_gap_eV": 0.91, "stable_charges": [1, 0], "transition_levels": [{"charges": "+1/0", "above_valence_band_eV": 0.91, "below_conduction_band_eV": 0.0, "kind": "shallow donor"}]}, "structure": {"cell": {"a": 5.625, "b": 5.627, "c": 6.872, "alpha": 114.05, "beta": 113.9, "gamma": 90.16}, "sites": [["Cu", "1a", 0, 0, 0], ["Cu", "1a", 0.2953, 0.7635, 0.5282], ["Zn", "1a", 0.5277, 0.4827, 0.0084], ["Sn", "1a", 0.7702, 0.2402, 0.5157], ["Se", "1a", 0.1623, 0.6411, 0.7755], ["Se", "1a", 0.3739, 0.373, 0.2542], ["Se", "1a", 0.9134, 0.8537, 0.2547], ["S", "1a", 0.6448, 0.1129, 0.7714]], "relaxed_in": "r²SCAN", "starting_structure": "a calculated one from the Materials Project"}, "ground_state": {"method": "r²SCAN", "program": "our DFT code", "energy_above_hull_meV_per_atom": 16, "magnetic_order": "none"}, "notes_on_the_results": {"notes": ["Charges from +1 to −1 were calculated, in a supercell of 48 atoms whose images lie 10.5 Å apart. There, at one mean-value k-point, away from Γ, VASP relaxed eleven defect structures with PBEsol, and then, with r²SCAN, the best at each charge that the defect held. A relaxation stops, often at its first step in the second functional, once it is predicted to gain under 4 meV more in the first or 8 meV in the second, and that gain is counted. One that runs out of steps may have up to 50 meV left. The size correction (after Kumagai and Oba) uses a static permittivity of 12.4 to 13.3 by axis, from our DFT code's perturbation theory with r²SCAN. That functional gives this crystal a direct gap of only 0.19 eV, so the permittivity is a rough one, from a coarse k-mesh that avoids the points of high symmetry.", "VASP then ran HSE06 on two of the defect's structures and on the perfect cell, with the atoms held. Those are the states that were stable in r²SCAN or might become so, and the hybrid hasn't tested any other charge. The valence-band top is the perfect cell's highest level, moved by r²SCAN's step from its k-point to the true top, and the gap of 0.9 eV is HSE06's by our DFT code. These values leave out spin–orbit coupling, which narrows the ground state's gap by 0.02 eV.", "As the Fermi level rises through the gap, the defect's charge goes from +1 to 0. (+1/0) is shallow: no deeper state of its electron was found, and a hydrogen-like model with a calculated band mass of 0.099 free-electron masses binds it by under 0.01 eV. No negative state was found to be stable in the gap.", "Counting from the valence-band top, the study from r²SCAN's energies, in the same gap, has (+1/0) shallow, under 0.01 eV from the conduction-band bottom by a hydrogen-like model.", "At a charge of +1, it has 1 S at 2.29 Å and 3 Se at 2.41 Å, where Zn had 1 S at 2.35 Å and 3 Se at 2.46 Å.", "At a charge of −1 the extra electrons spread widely from each of the search's usual starting structures that settled in PBEsol, whose conduction band lies too low. So four distorted starting structures were relaxed again at a k-point where that band lies 0.25 eV higher. The lowest structure that kept those electrons localised was relaxed in r²SCAN at the usual k-point, and kept them there too.", "With so narrow a gap in r²SCAN the bands are far from parabolic, so the band mass is rough, and so is a shallow level's depth. Only the nearest neighbours are listed, so longer bonds may be left out."], "on_the_method": {"known_error": "Twenty donors' levels were 0.13 eV from measured ones on average, but the eight deeper than 0.1 eV were 0.3 off and the worst 1.2."}}, "run_times": {"this_property": ["Our DFT code, r²SCAN single point (8 atoms, 4×4×4 k-mesh): 30 s on 4 vCPUs (Intel Xeon Platinum 8124M).", "Our DFT code, HSE06 single point with band energies, 2 runs (8 atoms, 100 k-points): 83 s (bands at 2 k-points) and 3.5 min (bands at 7 k-points) on 16 vCPUs.", "Our DFT code, HSE06 single point (8 atoms, 100 k-points): 2.8 min on 16 vCPUs (AMD EPYC).", "Our DFT code, r²SCAN single point with band energies (8 atoms, 5×5×5 k-mesh, bands at 4 k-points): 17 s on 4 vCPUs (Intel Xeon 6975P-C).", "Our DFT code, r²SCAN DFPT permittivity and Born charges with their ground state (8 atoms, 4×4×4 k-mesh): 10 min on 4 vCPUs (AMD EPYC 9R45).", "Our DFT code, r²SCAN DFPT Γ-point phonons with their ground state (8 atoms, 4×4×4 k-mesh): 4.3 min on 4 vCPUs (Intel Xeon 6975P-C).", "pydefect, finite-size charge corrections, 12 runs: 2 to 3 s each on 4 vCPUs, summing to 26 s.", "Its runs, timed or not, include those on the perfect crystal, and the semilocal search for the defect's structures."]}}